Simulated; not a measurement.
{"formula": "SrAg2Zn", "space_group": "Cmcm", "property": "Bader charges", "method": {"name": "r²SCAN, with Bader's analysis of the density", "program": "our DFT code", "known_error": "In our tests on over 100 crystals, our DFT code's and VASP's mean charges of an element differed by 0.01 e in the median, and by about 0.3 e at most, in perchlorates, where our DFT code's match a calculation with all the electrons."}, "notes": ["Sites are numbered by element in the order of the structure's list, and are given only where an element's atoms differ by 0.05 e or more.", "A Bader charge is not an oxidation state: in a salt it's usually smaller, and in an alloy it also counts how the atoms share the space.", "Our own script averages the atoms' charges, and gives any maximum of the density on a bond between two like atoms of a non-metal or metalloid to those atoms.", "Electrons between the atoms, as in an electride, count as an atom's unless the density has a maximum there."], "structure": {"cell": {"a": 4.372, "b": 19.057, "c": 4.545}, "sites": [["Sr", "4c", 0, 0.1055, 0.25], ["Ag", "4c", 0, 0.4596, 0.25], ["Ag", "4c", 0, 0.7489, 0.25], ["Zn", "4c", 0, 0.3234, 0.25]], "relaxed_in": "r²SCAN", "starting_structure": "a calculated one from the Alexandria database"}, "values": {"mean_charges_e": {"Sr": 1.41, "Ag": -0.65, "Zn": -0.11}, "charges_of_unlike_sites_e": {"Ag1": -0.78, "Ag2": -0.53}, "mean_basin_volumes_Å3": {"Sr": 20.6, "Ag": 27.4, "Zn": 19.3}}, "ground_state": {"method": "r²SCAN", "program": "our DFT code", "energy_above_hull_meV_per_atom": 26, "magnetic_order": "none"}, "run_times": {"this_property": ["Our DFT code, r²SCAN single point with Bader charges (8 atoms, 560 k-points): 49 s on 4 vCPUs (Intel Xeon)."]}}